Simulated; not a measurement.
{"formula": "RbAuO2", "space_group": "Cmcm", "property": "orbital make-up of the electronic states", "method": {"name": "r²SCAN, with Löwdin's projections of the states", "program": "our DFT code", "known_error": "In our tests on 61 crystals, our DFT code and VASP agreed within 0.05 eV on a centre and 1 point on a share nine times in ten, but another choice of orbitals often changes a share by 10 to 60% of itself, and typically moves a centre by 0.1 eV, or by 0.3 for an early metal's d and 0.7 for a metal's p."}, "notes": ["Our DFT code projects the states on free atoms' orbitals, made orthogonal by Löwdin's method, and our own script averages over energy, so counts and shares are approximate.", "A shell's centre is the mean energy of the middle 80% of its filled states, over all its element's atoms, and its marks are the means around their 10% and 90% points. Its count includes its share of the bonds, so a formally empty shell has one too.", "What a shell has below the lowest energy that is counted, as in the 2s bands of N, O and F, is left out, so its count can be short.", "Energies are from the valence-band top, and states are counted down to −12 eV, or −17 for Rb 4p. A shell may have gaps between its marks, so its centre is a mean and needn't be a level. Weight in a distant band can pull a mark far out, and the centre too.", "The shares of the highest filled and the lowest empty state are means over any states that are degenerate with them. Those within 0.3 eV can differ, since a flatter band nearby can outweigh that state.", "The rest of the states lies in shells that aren't named, such as most elements' outer s, or in no orbital, as between the atoms. Most metals' empty p shells aren't projected on, so their neighbours' counts and shares take in part of that weight.", "These states are calculated without spin–orbit coupling, which would split Au 5d and Rb 4p.", "The remaining notes are on the crystal's structure and ground state.", "In our tests on compounds of Rh, Ir, Pd, Pt or Au with oxygen or a halogen, the gap in r²SCAN was typically 30 to 50% narrower than HSE06's, which may itself be too wide."], "values": {"filled_shells": {"Rb 4p": {"electrons_per_atom": 6.0, "centre_eV": -10.01, "lower_mark_eV": -10.2, "upper_mark_eV": -9.8}, "Au 5d": {"electrons_per_atom": 8.8, "centre_eV": -4.13, "lower_mark_eV": -6.5, "upper_mark_eV": -1.3}, "O 2p": {"electrons_per_atom": 5.0, "centre_eV": -2.88, "lower_mark_eV": -6.3, "upper_mark_eV": -0.6}}, "shares_within_0.3_eV_of_the_valence_band_top_percent": {"O 2p": 71, "Au 5d": 27, "the rest": 3}, "shares_within_0.3_eV_of_the_conduction_band_bottom_percent": {"O 2p": 49, "Au 5d": 41, "the rest": 10}, "shares_of_the_highest_filled_state_percent": {"O 2p": 72, "Au 5d": 26, "the rest": 2}, "shares_of_the_lowest_empty_state_percent": {"O 2p": 43, "Au 5d": 40, "the rest": 17}}, "structure": {"cell": {"a": 4.674, "b": 12.279, "c": 6.034}, "sites": [["Rb", "4c", 0, 0.2, 0.25], ["Au", "4c", 0, 0.4975, 0.25], ["O", "8f", 0, 0.3921, -0.0048]], "relaxed_in": "r²SCAN", "starting_structure": "a measured one from the Crystallography Open Database"}, "ground_state": {"method": "r²SCAN", "program": "our DFT code", "energy_above_hull_meV_per_atom": 0, "magnetic_order": "none"}, "notes_on_the_results": {"notes": ["The highest energy at which Rb 4p holds most of the states is −9.75 eV, and the next band begins 2.70 eV above that."]}, "run_times": {"this_property": ["Our DFT code, r²SCAN single point with density of states (8 atoms, 144 k-points, 1,521-point k-mesh for the density of states): 14 s on 16 vCPUs (AMD EPYC)."]}}